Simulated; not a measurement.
{"formula": "K2MgS2", "space_group": "Ibam", "property": "relaxed structure and formation energy", "method": {"name": "r²SCAN+rVV10", "program": "dft"}, "notes": ["A learned potential took the relaxation's first steps, and DFT finished it. No distortion of lower symmetry was looked for, except any that an order of spins or orbitals brings, so the crystal may be unstable against one.", "The hull is built from a list of measured and predicted phases of these elements, in the same method. Most of those were relaxed by a learned potential and then loosely by DFT, which in a few left the potential's cell as it was.", "The formation energy is relative to bcc K, hcp Mg and orthorhombic S₈.", "Our list of phases has no other structure of this formula, so none was compared.", "The gap in r²SCAN+rVV10 is typically 20 to 30% too narrow, by our tests."], "structure": {"cell": {"a": 6.902, "b": 12.542, "c": 6.259}, "sites": [["K", "8j", 0.1518, 0.3519, 0], ["Mg", "4a", 0, 0, 0.25], ["S", "8j", 0.1974, 0.1037, 0]], "relaxed_in": "r²SCAN+rVV10", "before_relaxation": {"source": "a calculated one, made by putting other elements into a structure from the Materials Project or the Crystallography Open Database and relaxing it with the learned potential PET-OMat", "space_group": "Ibam", "cell": {"a": 7.009, "b": 12.681, "c": 6.379}, "sites": [["K", "8j", 0.1521, 0.3519, 0], ["Mg", "4a", 0, 0, 0.25], ["S", "8j", 0.196, 0.1028, 0]]}}, "values": {"formation_energy_eV_per_atom": -1.524, "energy_above_hull_meV_per_atom": 0, "cohesive_energy_eV_per_atom": 3.49, "band_gap_eV": 3.46, "gap_is_direct": false, "least_direct_gap_eV": 3.72, "density_g_per_cm3": 2.04, "volume_Å3_per_atom": 27.09, "magnetic_order": "none", "dimensions_of_bonding": 3, "is_polar": false, "nearest_neighbours_Å": {"Mg–S": 2.45, "K–S": 3.13}, "neighbours": {"K": "5 S at 3.13 to 3.34 Å [distorted KS₅ square pyramid; 1 more S at 3.81 Å]", "Mg": "4 S at 2.45 Å [MgS₄ tetrahedron, angles 101 to 116°]", "S": "2 Mg at 2.45 Å (79° apart) and 5 K at 3.13 to 3.34 Å"}, "shortest_distances_of_other_pairs_Å": {"Mg–Mg": 3.13, "K–Mg": 3.42, "K–K": 3.77}, "lowest_mixture_of_other_formulas": [{"formula": "K6MgS4", "space_group": "P6_3mc", "share_of_atoms": 0.733, "formation_energy_eV_per_atom": -1.415, "structure_is_from": "Alexandria"}, {"formula": "MgS", "space_group": "Fm-3m", "share_of_atoms": 0.267, "formation_energy_eV_per_atom": -1.699, "structure_is_from": "the Materials Project"}], "energy_above_that_mixture_meV_per_atom": -33}, "notes_on_the_results": {"notes": ["Through its 4 S, Mg shares edges with 2 Mg. That count leaves out K.", "The relaxed crystal is itself among the listed phases, one built by analogy with a form of K₂ZnS₂.", "No moments survive from a start with parallel spins.", "The band gap is indirect, from the zone-boundary point k = (0, 1, 0) to Γ. The least direct gap lies at Γ. Here k is in the reciprocal axes of the conventional cell."], "on_the_method": {"known_error": "On compounds with a large volume per atom in our tests, it missed measured formation enthalpies by 0.06 eV per atom and volumes by 1.7% on average. Its competing phases and elements may have used any of our builds. Put on one zero, their energies agreed within 0.13 meV per atom in nine of ten, but about one magnetic run in fifty ended in another state."}}, "run_times": {"relaxation_and_ground_state": ["The learned potential PET-MAD, first guess at the structure, which DFT may not use (10 atoms): 14 s on 4 vCPUs (Intel Xeon).", "r²SCAN+rVV10 single point, 2 runs (10 atoms): 8 s (32 k-points, spin-polarised) and 11 s (147 k-points) on 4 vCPUs (Intel Xeon).", "r²SCAN+rVV10 relaxation (10 atoms, 32 k-points, 5 steps): 10 s on 4 vCPUs (Intel Xeon).", "r²SCAN+rVV10 single point with band energies (10 atoms, 32 k-points, bands at 61 k-points): 6 s on 16 vCPUs (AMD EPYC).", "r²SCAN+rVV10 single point with band energies (10 atoms, 32 k-points, bands at 8 k-points): 6 s on 4 vCPUs (Intel Xeon).", "Together these used 4.9 vCPU-minutes."]}}